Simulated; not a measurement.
{"formula": "Bi2ZnO6", "space_group": "P4_2/mnm", "property": "orbital make-up of the electronic states", "method": {"name": "r²SCAN, with Löwdin's projections of the states", "program": "our DFT code", "known_error": "In our tests on 61 crystals, our DFT code and VASP agreed within 0.05 eV on a centre and 1 point on a share nine times in ten, but another choice of orbitals often changes a share by 10 to 60% of itself, and typically moves a centre by 0.1 eV, or by 0.3 for an early metal's d and 0.7 for a metal's p."}, "notes": ["Our DFT code projects the states on free atoms' orbitals, made orthogonal by Löwdin's method, and our own script averages over energy, so counts and shares are approximate.", "A shell's centre is the mean energy of the middle 80% of its filled states, over all its element's atoms, and its marks are the means around their 10% and 90% points. Its count includes its share of the bonds, so a formally empty shell has one too.", "What a shell has below the lowest energy that is counted, as in the 2s bands of N, O and F, is left out, so its count can be short.", "In our tests against measurement (in arXiv:1505.05245 and arXiv:2007.11150), r²SCAN put the d states of Zn and Cd 1.6 to 3.2 eV too high.", "Energies are from the Fermi level, and states are counted down to −12 eV, or −17 for Bi 6s and Zn 3d. A shell may have gaps between its marks, so its centre is a mean and needn't be a level. Weight in a distant band can pull a mark far out, and the centre too.", "Densities of states are of both spins, and are converged to about 5%, except beside narrow peaks and in dips. Those at the Fermi level are averaged over about 0.1 eV, so beside a steep edge they take in its tail.", "The rest of the states lies in shells that aren't named, such as most elements' outer s, or in no orbital, as between the atoms. Most metals' empty p shells aren't projected on, so their neighbours' counts and shares take in part of that weight.", "These states are calculated without spin–orbit coupling, which would split Bi 6p."], "caution": "The crystal's structure or ground state is in some doubt; see the notes after the results.", "structure": {"cell": {"a": 4.853, "c": 9.78}, "sites": [["Bi", "4e", 0, 0, 0.3328], ["Zn", "2a", 0, 0, 0], ["O", "4f", 0.3029, 0.3029, 0], ["O", "8j", 0.3074, 0.3074, 0.3346]], "relaxed_in": "r²SCAN", "starting_structure": "a guess, made by putting other elements into another crystal's structure, and relaxing or resizing it with learned potentials"}, "values": {"filled_shells": {"Bi 6s": {"electrons_per_atom": 1.0, "centre_eV": -8.94, "lower_mark_eV": -10.1, "upper_mark_eV": -6.5}, "Bi 6p": {"electrons_per_atom": 1.1, "centre_eV": -4.03, "lower_mark_eV": -5.6, "upper_mark_eV": -2.0}, "Zn 3d": {"electrons_per_atom": 9.9, "centre_eV": -3.89, "lower_mark_eV": -4.9, "upper_mark_eV": -1.7}, "O 2p": {"electrons_per_atom": 5.0, "centre_eV": -2.22, "lower_mark_eV": -5.6, "upper_mark_eV": -0.5}}, "states_at_the_fermi_level_per_eV_per_atom": null, "mean_states_per_eV_per_atom_in_ranges_from_the_fermi_level": {"−1.5 to 0 eV": 1.1, "−0.3 to 0 eV": 0.71, "0 to 0.3 eV": 0.007, "0 to 1.5 eV": 0.022}, "shares_at_the_fermi_level_percent": {"O 2p": 82, "Zn 3d": 15, "Bi 6s": 1, "the rest": 2}, "states_at_the_fermi_level_per_eV_per_atom_of_its_element": null}, "ground_state": {"method": "r²SCAN", "program": "our DFT code", "energy_above_hull_meV_per_atom": 48, "magnetic_order": "none"}, "notes_on_the_results": {"notes": ["No value is given for the states at the Fermi level, since the states vary too steeply with energy there for an average to describe them.", "Within 1.5 eV of the Fermi level the density of states, per eV and atom and averaged over about 0.1 eV, is highest (1.69) at −0.75 eV. It stays above half of that from −1.38 to −0.53 eV. Within 1.5 eV of the Fermi level it is lowest (0.008) at +0.20 eV.", "The remaining notes are on the crystal's structure and ground state.", "The ground state's bands, in r²SCAN, touch or overlap only slightly, and that functional can close a real gap."]}, "run_times": {"this_property": ["Our DFT code, r²SCAN single point with density of states (18 atoms, 256 k-points, 1,372-point k-mesh for the density of states): 27 s on 16 vCPUs (AMD EPYC)."]}}